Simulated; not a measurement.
{"formula": "Ba2Pb2Cu2TaO8Cl", "space_group": "P4/mmm", "property": "relaxed structure and formation energy", "method": {"name": "r²SCAN", "program": "dft", "known_error": "On oxides and halides in our tests, it missed measured formation enthalpies by 0.07 eV per atom and volumes by 1% on average. Its competing phases and elements may have used any of our builds. Put on one zero, their energies agreed within 0.13 meV per atom in nine of ten, but about one magnetic run in fifty ended in another state."}, "notes": ["A learned potential took the relaxation's first steps, and DFT finished it. No distortion of lower symmetry was looked for, except any that an order of spins or orbitals brings, so the crystal may be unstable against one.", "The values with spin–orbit coupling rest on a further run, with no atom moved and the spins started along c. All the others leave it out. In our tests on four compounds of Pb, formation energies lay 0.12 eV per atom below measured enthalpies on average without the coupling, and 0.03 below with it.", "The hull is built from a list of measured and predicted phases of these elements, in the same method. Most of those were relaxed by a learned potential and then loosely by DFT, which in a few left the potential's cell as it was.", "In our tests the cohesive energies of 22 transition metals missed by 0.4 eV per atom on average, and a compound carries its elements' errors in proportion.", "Without spin–orbit coupling, which lowers free atoms of Tl, Pb, Bi and Po, the cohesive energy is too high.", "A label such as O1 counts that element's sites, in the structure's order.", "r²SCAN binds monovalent Cu in oxides too weakly against divalent Cu and the metal, by about 0.1 eV for each Cu atom in our test against measurement. So it makes Cu₂O unstable against CuO and Cu, though the real one is stable.", "Its gap is called direct or indirect in the zone of the magnetic cell, which is twice as large as the crystal's primitive cell and folds its bands.", "r²SCAN can choose the wrong magnetic order, or give one to a crystal that really has none."], "caution": "Some of these results are doubtful; see the notes after them.", "values": {"formation_energy_eV_per_atom": -2.119, "energy_above_hull_meV_per_atom": 6, "cohesive_energy_eV_per_atom": 5.21, "band_gap_eV": 0.6, "gap_is_direct": false, "least_direct_gap_eV": 0.84, "density_g_per_cm3": 7.83, "volume_Å3_per_atom": 15.38, "magnetic_order": "antiferromagnetic", "kind_of_order_is_decided_in_this_method": true, "net_moment_μB_per_formula_unit": 0.0, "formation_energy_with_spin_orbit_eV_per_atom": -2.082, "band_gap_with_spin_orbit_eV": 0.58, "dimensions_of_bonding": 3, "is_polar": false, "nearest_neighbours_Å": {"Ta–O": 1.96, "Cu–O": 1.99, "Pb–O": 2.45, "Ba–O": 2.83, "Pb–Cl": 3.37}, "neighbours": {"Ba": "12 O (4 at 2.83, 4 at 2.92 and 4 at 3.08 Å) [BaO₁₂ cuboctahedron]", "Pb": "4 O at 2.45 Å, 4 Cu at 3.23 Å and 4 Cl at 3.37 Å", "Cu": "5 O (4 at 1.99 and 1 at 2.39 Å) [CuO₅ square pyramid]", "Ta": "6 O (2 at 1.96 and 4 at 1.98 Å) [TaO₆ octahedron]", "O1": "2 Ta at 1.98 Å (180° apart) and 4 Ba at 3.08 Å", "O2": "1 Ta at 1.96 Å, 1 Cu at 2.39 Å (Ta–O–Cu 180°) and 4 Ba at 2.83 Å", "O3": "2 Cu at 1.99 Å (171° apart), 2 Pb at 2.45 Å and 2 Ba at 2.92 Å", "Cl": "8 Pb at 3.37 Å"}, "shortest_distances_of_other_pairs_Å": {"Ba–Cu": 3.44, "Ba–Pb": 3.6, "Ba–Ta": 3.67, "Pb–Pb": 3.76, "Ba–Ba": 3.96, "Cu–Cu": 3.96, "Ta–Ta": 3.96}, "lowest_mixture_of_other_formulas": [{"formula": "Ba3CuTa2O9", "space_group": "C2/m", "share_of_atoms": 0.469, "formation_energy_eV_per_atom": -2.968, "structure_is_from": "our own calculations"}, {"formula": "PbO", "space_group": "P4/nmm", "share_of_atoms": 0.25, "formation_energy_eV_per_atom": -1.248, "structure_is_from": "the Materials Project"}, {"formula": "CuO", "space_group": "C2/c", "share_of_atoms": 0.188, "formation_energy_eV_per_atom": -0.771, "structure_is_from": "the Materials Project"}, {"formula": "BaCl2", "space_group": "Fm-3m", "share_of_atoms": 0.094, "formation_energy_eV_per_atom": -2.951, "structure_is_from": "the Materials Project"}], "energy_above_that_mixture_meV_per_atom": 6}, "structure": {"cell": {"a": 3.96, "c": 15.687}, "sites": [["Ba", "2g", 0, 0, 0.1507], ["Pb", "2g", 0, 0, 0.3801], ["Cu", "2h", 0.5, 0.5, 0.2778], ["Ta", "1c", 0.5, 0.5, 0], ["O", "2f", 0, 0.5, 0], ["O", "2h", 0.5, 0.5, 0.1252], ["O", "4i", 0, 0.5, 0.2879], ["Cl", "1d", 0.5, 0.5, 0.5]], "relaxed_in": "r²SCAN", "before_relaxation": {"source": "a calculated one from the Materials Project", "space_group": "Amm2", "cell": {"a": 16.038, "b": 5.639, "c": 5.638}, "sites": [["Ba", "4c", 0.1506, 0, 0], ["Pb", "4c", 0.3808, 0, 0.0077], ["Cu", "4c", 0.2785, 0, 0.5063], ["Ta", "2a", 0, 0, 0.4944], ["O", "4c", 0.1238, 0, 0.4952], ["O", "4d", 0, 0.2466, 0.2382], ["O", "8f", 0.2894, 0.2497, 0.757], ["Cl", "2b", 0.5, 0, 0.5074]]}}, "notes_on_the_results": {"notes": ["The crystal's relaxation began in space group Amm2 with 16 atoms in the primitive cell, and ended within 0.03 Å of the higher symmetry of space group P4/mmm.", "Through its 12 O, Ba shares faces with 5 Ba, 1 Pb, 4 Cu and 4 Ta, and corners with 8 Ba and 4 Pb. Through its 4 O and 4 Cl, Pb shares faces with 1 Ba and 5 Pb, edges with 4 Pb and 4 Cu, and corners with 4 Ba and 8 Pb. Through its 5 O, Cu shares faces with 4 Ba, edges with 4 Pb, and corners with 4 Cu (Cu–O–Cu 171°) and 1 Ta. Through its 6 O, Ta shares faces with 8 Ba, and corners with 2 Cu and 4 Ta (Ta–O–Ta 180°).", "The formation energy is relative to bcc Ba, fcc Pb, fcc Cu, bcc Ta, O₂ molecules and Cl₂ molecules.", "The BaCl₂ in the mixture lies 4 meV per atom below its usual form, which is in space group Pnma (COD 1528836).", "No other structure of this formula was found to lie lower.", "Without a U, the gap in r²SCAN of a compound with moments on an open d shell can be several times too narrow."]}, "run_times": {"relaxation_and_ground_state": ["The learned potential PET-MAD, first guess at the structure, which DFT may not use (16 atoms): 12 s on 4 vCPUs (Intel Xeon).", "r²SCAN single point, 8 runs (16 atoms): from 23 s (32 k-points, spin-polarised) to 97 s (98 k-points, spin-polarised, light settings) on 4 vCPUs (Intel Xeon), summing to 7.5 min.", "r²SCAN single point, 6 runs (spin-polarised, light settings): from 10 s (16 atoms, 72 k-points) to 42 s (32 atoms, 60 k-points) on 16 vCPUs, summing to 1.9 min.", "r²SCAN relaxation, 6 runs: from 13 s (32 atoms, 100 k-points, spin-polarised, 2 steps) to 82 s (16 atoms, 196 k-points, spin-polarised, 8 steps) on 16 vCPUs, summing to 4.8 min.", "r²SCAN single point with band energies, 4 runs (32 atoms, spin-polarised): from 13 s (100 k-points, bands at 8 k-points) to 93 s (100 k-points, bands at 47 k-points) on 16 vCPUs, summing to 3.1 min.", "r²SCAN+SOC single point with band energies (32 atoms, 25 k-points, bands at 10 k-points): 66 s on 16 vCPUs (Intel Xeon).", "Together these used 3.4 vCPU-hours."]}}